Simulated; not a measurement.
{"formula": "Tl2AgNp3S8", "space_group": "Cm", "property": "electric field gradients and quadrupole couplings", "method": {"name": "r²SCAN+rVV10", "program": "dft", "known_error": "In our tests on 74 crystals, none a known magnet or with a U, 83 quadrupole couplings lay typically 10% from the measured ones, but small ones can be far off, and in four salts with nearly degenerate d orbitals Fe's Mössbauer splittings were mostly 1.6 to 3 times too large."}, "notes": ["The gradients are for atoms at rest. Vzz is the tensor's principal value of largest size. A coupling is the size of eQVzz/h, for the isotope's tabulated quadrupole moment Q (Stone, IAEA, INDC(NDS)-0833, 2021). A site's number counts its element's sites in the structure's order.", "Spin–orbit coupling is left out, which can move the gradients at and beside Tl and Np. In our tests it moved some heavy elements' by next to nothing, and Bi's in Bi₂Se₃ by over half.", "We haven't compared a gradient at Tl1 and Tl2 with measurement, so the known error doesn't cover it.", "The gradients are those of the magnetic state, whose order, uneven filling of the orbitals or slight distortion can give a site a gradient or an asymmetry that the structure's symmetry forbids. Where it makes a site's atoms differ, the largest is given. An NQR line leaves out the hyperfine field of that order, which would split it.", "The remaining notes are on the crystal's structure and ground state.", "A partly filled 5f shell has several states in r²SCAN, and a calculation can end in one that is up to 0.1 eV per atom above the lowest, with another gap and another ranking of the magnetic orders. An order of the 5f electrons can distort a crystal far more here than it really does: in our tests it strained a cubic one by 3.5%.", "The ground state's moments on neptunium are the spins alone, without the orbital moments that spin–orbit coupling brings. The real moments on neptunium, and their order, may be quite different, or they may vanish.", "r²SCAN puts the filled 5f levels of neptunium too high and the empty ones too low, so the real gap may be much wider than r²SCAN's.", "The ground state's band edges weren't searched for again with spin–orbit coupling, so its gap with that may be too wide. The ground state's two gaps alone don't show whether spin–orbit coupling has inverted the bands.", "r²SCAN+rVV10 can choose the wrong magnetic order, or give one to a crystal that really has none."], "caution": "The crystal's structure or ground state is in some doubt; see the notes after the results.", "values": {"sites": {"Tl1": {"Vzz_1e21_V_per_m2": -11.5, "asymmetry": 0.04}, "Tl2": {"Vzz_1e21_V_per_m2": -7.64, "asymmetry": 0.65}, "Ag": {"Vzz_1e21_V_per_m2": -1.97, "asymmetry": 0.33}, "Np1": {"Vzz_1e21_V_per_m2": null}, "Np2": {"Vzz_1e21_V_per_m2": null}, "S1": {"Vzz_1e21_V_per_m2": -1.11, "asymmetry": 0.68, "Vzz_axis": "along b", "isotope": "33S", "quadrupole_coupling_size_MHz": 1.87, "highest_NQR_line_MHz": 1.0}, "S2": {"Vzz_1e21_V_per_m2": 2.44, "asymmetry": 0.75, "Vzz_axis": "towards a neighbouring Tl", "isotope": "33S", "quadrupole_coupling_size_MHz": 4.1, "highest_NQR_line_MHz": 2.23}, "S3": {"Vzz_1e21_V_per_m2": 5.1, "asymmetry": 0.1, "Vzz_axis": "towards a neighbouring Ag", "isotope": "33S", "quadrupole_coupling_size_MHz": 8.55, "highest_NQR_line_MHz": 4.28}, "S4": {"Vzz_1e21_V_per_m2": 0.57, "asymmetry": 0.71, "Vzz_axis": "at 65° to its shortest bond (to Np)", "isotope": "33S", "quadrupole_coupling_size_MHz": 0.96, "highest_NQR_line_MHz": 0.519}, "S5": {"Vzz_1e21_V_per_m2": 7.04, "asymmetry": 0.05, "Vzz_axis": "towards a neighbouring Ag", "isotope": "33S", "quadrupole_coupling_size_MHz": 11.8, "highest_NQR_line_MHz": 5.91}, "S6": {"Vzz_1e21_V_per_m2": 6.67, "asymmetry": 0.19, "Vzz_axis": "towards a neighbouring Ag", "isotope": "33S", "quadrupole_coupling_size_MHz": 11.2, "highest_NQR_line_MHz": 5.63}}}, "structure": {"cell": {"a": 13.904, "b": 7.78, "c": 7.634, "beta": 106.74}, "sites": [["Tl", "2a", 0, 0, 0], ["Tl", "2a", 0.3426, 0, 0.9982], ["Ag", "2a", 0.4527, 0, 0.5101], ["Np", "2a", 0.9301, 0, 0.4852], ["Np", "4b", 0.1809, 0.2518, 0.4771], ["S", "2a", 0.1283, 0, 0.6807], ["S", "2a", 0.2059, 0, 0.258], ["S", "2a", 0.6541, 0, 0.6915], ["S", "2a", 0.7376, 0, 0.2795], ["S", "4b", 0.3772, 0.2385, 0.6696], ["S", "4b", 0.4823, 0.2477, 0.2879]], "relaxed_in": "r²SCAN+rVV10", "starting_structure": "a calculated one from the Alexandria database"}, "ground_state": {"method": "r²SCAN+rVV10", "program": "dft", "energy_above_hull_meV_per_atom": 120, "magnetic_order": "antiferromagnetic", "kind_of_order_is_decided_in_this_method": false}, "notes_on_the_results": {"notes": ["In 10²¹ V/m², Vzz comes out as +23.6 (asymmetry 0.06) at Np1 and −15.4 (asymmetry 0.51) at Np2. That isn't given as a value, since the f shell may be partly filled, and this calculation can't be relied on for which of its orbitals are filled.", "By Löwdin's projections, S3's p orbital along the axis of Vzz holds 1.50 electrons, and the two across it 1.52 each on average; S5's p orbital along the axis of Vzz holds 1.47 electrons, and the two across it 1.54 each on average; S6's p orbital along the axis of Vzz holds 1.48 electrons, and the two across it 1.54 each on average. These counts move charge from anions to cations, so they compare only between sites with like neighbours, and to about 0.03 electron. In our tests an imbalance of under 0.2 electron followed the gradient poorly.", "The remaining notes are on the crystal's structure and ground state.", "The crystal's relaxation began in space group R3m with 14 atoms in the primitive cell, and didn't keep that symmetry.", "The magnetic order is undecided, since a start with parallel spins from this structure ends lower.", "Relaxed from the crystal's structure, a start with parallel spins ends as low or lower, so the magnetic order is in doubt."]}, "run_times": {"this_property": ["r²SCAN+rVV10 single point with electric field gradients (28 atoms, 60 k-points, spin-polarised): 26 min on 16 vCPUs (Intel Xeon).", "r²SCAN+rVV10 single point (28 atoms, 60 k-points, spin-polarised): 13 min on 16 vCPUs (AMD EPYC).", "Together these used 10 vCPU-hours."]}}